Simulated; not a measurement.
{"material": "amorphous Al₆₇Hf₁₇Mg₁₆ oxide", "family": "amorphous high-κ oxides", "design": {"base": "Al", "second": "Hf", "second_percent": 17, "third": "Mg", "third_percent": 16, "fourth": null, "fourth_percent": 0, "nitrogen": 0}, "nominal_atomic_percent": {"Al": 26.75, "Hf": 6.79, "Mg": 6.39, "O": 60.08}, "method": "One cell of this glass, which learned potentials quenched from the melt and DFT then relaxed. One cell's values scatter about the glass's. Springs kept the hot anions from pairing. So fast a quench leaves more disorder than a real glass has, and the composition may really crystallise or unmix. VASP then calculated the cells in r²SCAN+rVV10 at one k-point, without spin. A cell counts as relaxed if no force is over 0.15 eV/Å. A learned potential proposes how the ions follow a strain or a field, and directions in which it slides are pinned. That can leave one cell's modulus a fifth too high. The moduli are Voigt's averages, an upper bound. Neighbours are counted within 1.32 times the cation's usual distance to its three nearest anions, and their means are over the cations. The mean bond length averages each kind of bond's median. The formation energy is from the elements' crystals and molecules, whose runs had their own cutoff and k-meshes, with no correction. The electrons' responses are plain r²SCAN's. The spectrum is of independent electrons on a finer mesh, with the empty bands raised by HSE06's shift. Tauc's line is fitted where α is 30,000 to 200,000 per cm, and no gap is given where it ends well below the cells' lowest transitions. The index is at 633 nm, from ε∞ in a finite field, with that spectrum's dispersion.", "check_against_measurements": {"summary": "Against measurements on dense films and bulk glasses of oxides and oxynitrides, this method's mean error, and its root-mean-square error in a change, were: density 1% low and 5% (45 cases); Young's modulus 18% low and 21% (29 cases); index 1% high and 3% (34 cases); dielectric constant κ 3% low and 37% (76 cases); Tauc gap 13% low and 23% (31 cases, and 1 with no value). Over amorphous materials of all sorts, they were 1% high and 2% for 50 bond lengths, and 1% high and 13% for 53 coordination numbers. No formation energy or thermal conductivity was compared.", "properties": {"density": {"bar": "met", "least_change_taken_as_resolved": "12%"}, "Young's modulus": {"bar": "missed, with an error in a change of 21% (23% among films), against a bar of 11% and 64% for predicting no change", "least_change_taken_as_resolved": "26%"}, "refractive index": {"bar": "missed, with an error in a change of 4.1% among films, against a bar of 3.5% and 19% for predicting no change", "least_change_taken_as_resolved": "7%"}, "dielectric constant κ": {"bar": "missed, with an error in a change of 37% (45% among films), against a bar of 15% and 90% for predicting no change", "least_change_taken_as_resolved": "57%"}, "Tauc gap": {"bar": "missed, with an error in a change of 23%, against a bar of 9% and 39% for predicting no change", "least_change_taken_as_resolved": "26%"}, "mean bond length": {"bar": "missed, with an error in a change of 2.7% among films, against a bar of 2% and 22% for predicting no change", "least_change_taken_as_resolved": "4%"}, "mean coordination number": {"bar": "missed, with an error in a change of 13% (15% among films), against a bar of 10% and 69% for predicting no change", "least_change_taken_as_resolved": "17%"}}}, "atoms_in_the_cell": {"Al": 26, "Hf": 6, "Mg": 7, "O": 58}, "density_g_per_cm3": 4.306, "youngs_modulus_gpa": 145.617, "mean_coordination": 4.769, "mean_bond_length_angstrom": 1.898, "formation_energy_ev_per_atom": -3.246, "bulk_modulus_gpa": 114.118, "shear_modulus_gpa": 56.558, "failures": [], "structure_from_the_learned_potential": {"cubic_cell_side_angstrom": 10.362, "positions_angstrom": {"Al": [[6.491, 10.24, 5.554], [5.127, 2.553, 4.692], [8.905, 1.745, 0.433], [9.374, 7.797, 0.628], [1.19, 1.515, 2.441], [6.582, 3.109, 6.977], [4.339, 8.244, 4.181], [1.3, 9.473, 4.051], [0.919, 3.988, 9.702], [10.233, 9.891, 8.826], [6.25, 1.89, 1.702], [10.078, 6.968, 8.568], [7.424, 3.844, 3.926], [2.485, 1.874, 5.184], [7.894, 4.77, 0.997], [0.851, 6.796, 5.779], [8.751, 0.937, 3.186], [0.846, 6.024, 1.022], [4.205, 9.394, 9.326], [1.744, 9.47, 7.062], [3.883, 6.878, 0.226], [8.993, 3.109, 7.936], [2.62, 1.513, 8.671], [2.144, 8.392, 1.794], [3.497, 3.69, 7.331], [3.222, 5.163, 4.671]], "Hf": [[4.092, 7.166, 6.993], [9.005, 9.117, 5.401], [3.368, 3.922, 1.366], [10.245, 3.714, 4.913], [6.514, 7.051, 9.234], [6.351, 9.121, 1.523]], "Mg": [[3.495, 0.515, 1.207], [7.901, 5.999, 6.23], [4.065, 0.324, 6.199], [5.557, 3.925, 9.704], [5.456, 6.129, 2.577], [8.509, 6.673, 3.208], [7.337, 0.156, 8.531]], "O": [[7.615, 1.995, 7.977], [7.132, 5.142, 2.602], [4.18, 6.641, 4.962], [9.894, 6.473, 6.913], [5.592, 8.047, 3.042], [3.397, 8.869, 0.558], [8.759, 2.59, 4.003], [3.567, 3.572, 5.389], [2.328, 3.263, 8.905], [3.552, 9.424, 7.63], [7.545, 9.644, 6.816], [0.24, 8.367, 9.621], [5.044, 9.188, 5.467], [8.481, 7.373, 9.367], [2.735, 8.39, 3.526], [5.577, 7.167, 0.796], [5.26, 0.369, 1.865], [3.895, 1.317, 4.344], [0.616, 5.747, 9.496], [1.414, 5.32, 4.898], [6.096, 9.295, 9.667], [1.26, 2.43, 4.029], [10.232, 9.307, 7.138], [7.694, 3.011, 0.857], [4.068, 5.124, 10.282], [3.864, 0.763, 9.609], [5.125, 3.424, 7.92], [4.306, 7.507, 9.002], [6.3, 3.876, 5.343], [2.99, 1.881, 6.961], [1.712, 10.171, 2.349], [7.624, 10.312, 4.257], [2.551, 6.632, 1.332], [0.34, 8.056, 4.677], [3.278, 5.423, 7.178], [5.809, 1.451, 6.048], [0.465, 7.713, 1.691], [6.142, 6.752, 7.316], [9.326, 5.847, 1.25], [1.375, 0.321, 8.504], [2.496, 2.117, 1.492], [5.022, 2.877, 0.863], [3.924, 4.857, 3.036], [7.683, 0.683, 1.646], [8.787, 5.037, 4.546], [9.818, 3.003, 9.534], [8.144, 8.237, 1.768], [8.01, 7.53, 4.91], [1.991, 0.011, 5.506], [10.068, 0.01, 4.025], [6.214, 2.618, 3.289], [6.95, 5.249, 9.969], [1.316, 4.31, 1.055], [9.96, 1.624, 1.829], [7.913, 4.355, 7.343], [2.047, 7.718, 6.693], [10.279, 3.047, 6.708], [8.965, 0.347, 9.649]]}}, "structure_relaxed_by_dft": {"cubic_cell_side_angstrom": 10.344, "positions_angstrom": {"Al": [[6.474, 10.222, 5.537], [5.114, 2.556, 4.679], [8.882, 1.74, 0.428], [9.363, 7.804, 0.625], [1.186, 1.517, 2.425], [6.567, 3.11, 6.968], [4.339, 8.235, 4.17], [1.299, 9.454, 4.045], [0.915, 3.979, 9.7], [10.217, 9.881, 8.807], [6.238, 1.885, 1.702], [10.062, 6.95, 8.56], [7.414, 3.841, 3.92], [2.483, 1.872, 5.171], [7.884, 4.76, 0.997], [0.846, 6.78, 5.766], [8.735, 0.932, 3.175], [0.842, 6.017, 1.034], [4.205, 9.373, 9.311], [1.742, 9.46, 7.052], [3.879, 6.855, 0.227], [8.977, 3.097, 7.927], [2.623, 1.521, 8.67], [2.145, 8.379, 1.793], [3.485, 3.694, 7.319], [3.22, 5.152, 4.693]], "Hf": [[4.092, 7.184, 6.967], [8.987, 9.1, 5.382], [3.355, 3.916, 1.364], [10.228, 3.7, 4.903], [6.5, 7.038, 9.222], [6.349, 9.111, 1.528]], "Mg": [[3.493, 0.52, 1.197], [7.875, 5.99, 6.22], [4.056, 0.329, 6.195], [5.556, 3.903, 9.694], [5.444, 6.115, 2.592], [8.502, 6.661, 3.2], [7.311, 0.153, 8.518]], "O": [[7.587, 1.998, 7.988], [7.123, 5.133, 2.599], [4.186, 6.63, 4.939], [9.871, 6.474, 6.902], [5.599, 8.036, 3.045], [3.39, 8.853, 0.551], [8.745, 2.582, 3.99], [3.558, 3.55, 5.378], [2.327, 3.27, 8.899], [3.555, 9.396, 7.617], [7.533, 9.636, 6.801], [0.247, 8.355, 9.594], [5.028, 9.158, 5.478], [8.468, 7.363, 9.36], [2.736, 8.382, 3.519], [5.565, 7.151, 0.803], [5.247, 0.365, 1.871], [3.895, 1.303, 4.331], [0.614, 5.735, 9.489], [1.405, 5.304, 4.885], [6.087, 9.27, 9.654], [1.26, 2.424, 4.011], [10.219, 9.316, 7.112], [7.666, 3.002, 0.85], [4.064, 5.106, 10.264], [3.878, 0.76, 9.586], [5.111, 3.433, 7.906], [4.298, 7.481, 8.983], [6.286, 3.879, 5.335], [2.977, 1.88, 6.957], [1.711, 10.157, 2.341], [7.597, 10.287, 4.23], [2.551, 6.616, 1.339], [0.336, 8.033, 4.655], [3.265, 5.42, 7.108], [5.798, 1.452, 6.04], [0.469, 7.714, 1.682], [6.137, 6.748, 7.298], [9.314, 5.835, 1.262], [1.388, 0.316, 8.501], [2.466, 2.109, 1.432], [5.003, 2.859, 0.869], [3.911, 4.826, 3.049], [7.667, 0.675, 1.642], [8.78, 5.031, 4.537], [9.798, 2.992, 9.527], [8.137, 8.226, 1.773], [7.987, 7.51, 4.897], [1.996, 0.01, 5.495], [10.047, 0.005, 4.014], [6.208, 2.616, 3.284], [6.94, 5.24, 9.954], [1.303, 4.304, 1.075], [9.937, 1.619, 1.822], [7.908, 4.346, 7.323], [2.044, 7.713, 6.67], [10.264, 3.022, 6.698], [8.945, 0.341, 9.635]]}}, "run_times": ["melt and quench on the learned potential PET-MAD-S 1.6 (with VASP's single points, to correct its pressure), 6 runs (97 to 103 atoms): 5,726 to 7,707 s each on 4 vCPUs (AMD EPYC).", "r²SCAN+rVV10 relaxation in VASP, 6 runs (97 to 103 atoms): 172 to 342 s each on 16 vCPUs (AMD EPYC, Intel Xeon).", "r²SCAN response to a field in VASP, 4 runs (97 to 103 atoms): 506 to 971 s each on 16 vCPUs (AMD EPYC, Intel Xeon).", "r²SCAN+rVV10 force constants in VASP, 4 runs (97 to 103 atoms): 451 to 520 s each on 16 vCPUs (AMD EPYC, Intel Xeon).", "r²SCAN+rVV10 elastic constants in VASP, 6 runs (97 to 103 atoms): 488 to 909 s each on 16 vCPUs (AMD EPYC, Intel Xeon).", "HSE06 levels in VASP, 4 runs (97 to 103 atoms): 100 to 177 s each on 16 vCPUs (AMD EPYC, Intel Xeon).", "r²SCAN optical spectrum in VASP, 4 runs (97 to 103 atoms): 324 to 539 s each on 16 vCPUs (AMD EPYC, Intel Xeon)."]}